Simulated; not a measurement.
{"formula": "Zr2FeGe", "space_group": "P2_1/m", "property": "relaxed structure and formation energy", "method": {"name": "r²SCAN", "program": "dft", "known_error": "On magnetic metals in our tests, it missed measured formation enthalpies by 0.08 eV per atom and volumes by 2% on average. Its competing phases and elements may have used any of our builds. Put on one zero, their energies agreed within 0.13 meV per atom in nine of ten, but about one magnetic run in fifty ended in another state."}, "notes": ["A learned potential took the relaxation's first steps, and DFT finished it. No distortion of lower symmetry was looked for, except any that an order of spins or orbitals brings, so the crystal may be unstable against one.", "The hull is built from a list of measured and predicted phases of these elements, in the same method. Most of those were relaxed by a learned potential and then loosely by DFT, which in a few left the potential's cell as it was.", "In our tests the cohesive energies of 22 transition metals missed by 0.4 eV per atom on average, and a compound carries its elements' errors in proportion.", "The states at the Fermi level are averaged over about 0.1 eV.", "A label such as Zr1 counts that element's sites, in the structure's order.", "The formation energy is relative to ω-Zr (lower in r²SCAN than its usual form), ferromagnetic bcc Fe and diamond Ge.", "Our list of phases has no other structure of this formula, so none was compared.", "r²SCAN puts the magnetic metals Cr, Fe and Co too low in energy beside many of their compounds, so one that has been made can seem unstable, most of all where that element is among its competing phases. In our tests, the formation energies of CoSb, Co₂P, Zr₂Co, HfCo₂, FeGe, FeSi and Cr₃Si lay about 0.1 to 0.2 eV per atom above measured ones, but those of Pt's alloys with Cr or Fe (CrPt₃, FePt, FePt₃ and Fe₃Pt) lay about as far below.", "r²SCAN can give a metal moments that are too large, or that the real one lacks, and can choose the wrong order."], "structure": {"cell": {"a": 5.481, "b": 3.973, "c": 7.102, "beta": 109.35}, "sites": [["Zr", "2e", 0.2052, 0.25, 0.4381], ["Zr", "2e", 0.2108, 0.25, 0.914], ["Fe", "2e", 0.6594, 0.25, 0.286], ["Ge", "2e", 0.6539, 0.25, 0.7896]], "relaxed_in": "r²SCAN", "before_relaxation": {"source": "a guess, made by putting other elements into a known structure and scaling its cell", "space_group": "P2_1/m", "cell": {"a": 5.456, "b": 3.785, "c": 7.465, "beta": 110.97}, "sites": [["Zr", "2e", 0.2073, 0.25, 0.4429], ["Zr", "2e", 0.219, 0.25, 0.9084], ["Fe", "2e", 0.6553, 0.25, 0.2927], ["Ge", "2e", 0.6636, 0.25, 0.792]]}}, "values": {"formation_energy_eV_per_atom": -0.484, "energy_above_hull_meV_per_atom": 150, "cohesive_energy_eV_per_atom": 5.47, "band_gap_eV": 0.0, "states_at_fermi_level_per_eV_per_atom": 0.53, "unenhanced_sommerfeld_coefficient_mJ_per_K2_per_mol_of_atoms": 1.24, "density_g_per_cm3": 7.08, "volume_Å3_per_atom": 18.24, "magnetic_order": "antiferromagnetic", "kind_of_order_is_decided_in_this_method": true, "net_moment_μB_per_formula_unit": 0.0, "dimensions_of_bonding": 3, "is_polar": false, "nearest_neighbours_Å": {"Fe–Ge": 2.56, "Zr–Fe": 2.67}, "neighbours": {"Zr1": "4 Fe (2 at 2.72, 1 at 2.82 and 1 at 3.02 Å), 3 Ge (2 at 2.83 and 1 at 2.87 Å) and 8 Zr at 3.33 to 3.73 Å", "Zr2": "3 Fe (2 at 2.67 and 1 at 2.95 Å), 4 Ge (2 at 2.81, 1 at 2.85 and 1 at 2.88 Å) and 8 Zr at 3.37 to 3.73 Å", "Fe": "2 Ge at 2.56 Å and 7 Zr at 2.67 to 3.02 Å", "Ge": "2 Fe at 2.56 Å and 7 Zr at 2.81 to 2.88 Å"}, "shortest_distances_of_other_pairs_Å": {"Fe–Fe": 3.97, "Ge–Ge": 3.97}, "lowest_mixture_of_other_formulas": [{"formula": "Zr5Ge3", "space_group": "P6_3/mcm", "share_of_atoms": 0.667, "formation_energy_eV_per_atom": -0.874, "structure_is_from": "the Materials Project"}, {"formula": "ZrFe2", "space_group": "Fd-3m", "share_of_atoms": 0.167, "formation_energy_eV_per_atom": -0.199, "structure_is_from": "the Materials Project"}, {"formula": "ZrFe5", "space_group": "F-43m", "share_of_atoms": 0.167, "formation_energy_eV_per_atom": -0.113, "structure_is_by_analogy": true}], "energy_above_that_mixture_meV_per_atom": 150}, "run_times": {"relaxation_and_ground_state": ["The learned potential PET-OMat, first guess at the structure, which DFT may not use (8 atoms): 9 s on 4 vCPUs (AMD EPYC).", "r²SCAN single point, 2 runs (8 atoms): 11 s (288 k-points, light settings) and 12 s (72 k-points, spin-polarised) on 4 vCPUs (AMD EPYC).", "r²SCAN single point, 22 runs (spin-polarised): from 8 s (8 atoms, 288 k-points, light settings) to 32 s (8 atoms, 616 k-points) on 16 vCPUs, summing to 5.7 min.", "r²SCAN relaxation, 5 runs (spin-polarised): from 15 s (8 atoms, 270 k-points, 2 steps) to 79 s (16 atoms, 144 k-points, 8 steps) on 16 vCPUs, summing to 3.6 min.", "r²SCAN single point, 8 runs (8 atoms, spin-polarised, light settings): from 17 s (270 k-points) to 22 s (280 k-points) on 16 vCPUs (AMD EPYC), summing to 2.5 min.", "r²SCAN single point with band energies (8 atoms, 616 k-points, bands at 420 k-points, spin-polarised): 49 s on 16 vCPUs (AMD EPYC).", "Together these used 3.4 vCPU-hours."]}}